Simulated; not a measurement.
{"material": "amorphous SiO₂/largely crystalline HfO₂ with an oxide layer of 75% Sc and 25% La", "family": "dipole layers between amorphous silica and largely crystalline hafnia", "design": {"dopant": "La", "codopant": "Sc", "share": 75}, "added_cations_1e14_per_cm2": {"La": 1.81, "Sc": 5.44}, "method": "Learned potentials made this structure. NEP89 quenched the two films, and PET-MAD relaxed them, and then, with every mass set to 25 u, melted the middle of the stack at 5000 K, held it at 3200 K for 4.5 ps, cooled it to 1400 K in 9 ps and then to 100 K, and relaxed it. r²SCAN at 500 eV (PAW, Γ point, dipole correction) then relaxed it for up to 12 steps, towards 0.12 eV/Å. Atoms tagged 0 stayed where the potentials put them, and those tagged 2 moved as one body. The undoped stacks' and crystalline oxides' values were calculated beforehand in the DFT code, with the same PAW files. A threshold shift is the vacuum step of a blank, which is the same stack with a layer of HfO₂, less this stack's.", "check_against_measurements": "This method missed its check: for six elements, differences between mean shifts were 0.32 V off, where 0.25 was allowed and predicting no change gives 0.44. That supports a large change's direction, and not its size. The other quantities are unchecked. Measured with Sc alone, in other stacks: −0.05 V for a whole film of its oxide, with fixed charge taken out (Adachi et al., ECS Transactions 11(4), 157, 2007).", "limits": "There is no silicon channel, gate metal or fixed charge, and the layer was put at the interface by hand. The potentials have no explicit long-range electrostatics. PET-MAD's energies favour large dipoles more than r²SCAN's do, so it probably exaggerates differences between layers. The slab's free faces can set its gap. The melt's height is fixed by an assumed volume for each oxide, which the added thickness mostly repeats.", "note": "This is one small glass. Its step scatters from glass to glass by 0.6 to 1.2 V, depending on the layer, so only the mean of many is a prediction. A state's shares are as the DFT code divides it among the atoms, and another division would give other shares.", "zero_of_the_shifts": "The blank only adds HfO₂ to HfO₂, which should shift nothing, yet its vacuum step lies 0.26 ± 0.05 V from that of the stack with no layer, for an unknown cause. So the zero of these shifts is unsure by about that much, and those from the blank were mostly more negative than the measured ones.", "threshold_shift_of_all_cells_V": {"mean": -0.344, "standard_error": 0.061, "cells": 128, "mean_from_the_stack_with_no_layer": -0.079}, "r2SCAN": {"vacuum_step_hafnia_less_silica_eV": -2.822, "slab_gap_eV": 3.495, "highest_filled_state_shares": {"O": 0.95, "Si": 0.03, "Hf": 0.0, "Sc": 0.0, "La": 0.02}, "lowest_empty_state_shares": {"O": 0.39, "Si": 0.0, "Hf": 0.61, "Sc": 0.0, "La": 0.0}, "threshold_shift_V": 0.436, "largest_force_left_eV_per_angstrom": 0.129, "dopants": {"La": {"effective_coordination_number": 4.06, "oxygen_bond_angstrom": 2.36, "share_of_its_oxygens_on_Si": 0.78, "share_of_its_oxygens_on_Hf": 0.11}, "Sc": {"effective_coordination_number": 4.63, "oxygen_bond_angstrom": 2.075, "share_of_its_oxygens_on_Si": 0.64, "share_of_its_oxygens_on_Hf": 0.41}}, "Si_O_Si_bridges": 39, "oxygens_on_one_Si": 18, "O_O_bonds": 0}, "structure_from_the_learned_potentials": {"cell_angstrom": [10.5, 10.5, 29.0], "elements": "O Si Si Si O O O Si O O O Si Si O Si O Si Si Si O Si O O Si O O O Si Si O O O O O Si O O Si O O Si O O O O Si O O Si O O O O Si O Si O O O Si Si O O Si O O O O O O O O Hf O O Hf O O O O Hf O O Hf Hf O Hf O O O Hf O Hf O O O O O Hf O Hf O O O Hf O O Hf O O Hf Hf O O Hf O O O O Hf Hf O O O O Hf O Hf O O Hf O O O Hf O O O Hf O Hf O O Hf O Sc O La O O O O Sc O O O O La O Sc Sc Sc O Sc", "tags": "11100011111001000110111001011001110001011000001100101011000001110010000121212211121221122211111221212111221211112122221122111122221211222222112111111111111111111111", "positions_angstrom": [[2.02, 5.322, 11.189], [3.516, 4.731, 11.386], [6.648, 7.068, 9.403], [1.159, 3.825, 6.195], [6.919, 7.622, 6.21], [6.469, 1.469, 6.432], [10.237, 4.344, 10.234], [7.971, 0.315, 12.917], [0.778, 8.718, 13.795], [7.585, 0.38, 11.354], [2.716, 7.171, 14.696], [8.874, 3.632, 6.52], [10.361, 4.846, 8.696], [8.142, 4.123, 15.147], [3.841, 4.795, 5.999], [1.033, 4.197, 7.782], [7.846, 0.888, 7.109], [8.275, 1.226, 10.144], [3.317, 9.888, 10.451], [4.77, 3.497, 5.6], [0.583, 4.656, 11.597], [9.868, 0.878, 10.257], [6.563, 0.004, 13.695], [8.081, 8.376, 7.094], [1.217, 0.791, 8.432], [0.895, 3.218, 12.295], [1.856, 8.238, 7.612], [6.604, 3.562, 15.086], [0.524, 10.467, 9.621], [8.982, 2.022, 6.814], [10.392, 9.069, 9.064], [4.502, 5.948, 11.761], [3.457, 8.37, 11.09], [10.224, 5.532, 12.651], [2.26, 1.358, 7.329], [3.602, 4.779, 7.598], [3.718, 9.927, 8.822], [9.744, 8.959, 14.368], [2.317, 4.683, 5.406], [7.935, 2.758, 10.454], [2.047, 3.287, 13.445], [7.567, 8.204, 8.654], [1.594, 2.268, 6.18], [10.159, 4.002, 5.569], [4.715, 6.122, 5.677], [6.066, 3.047, 6.483], [5.776, 8.44, 15.904], [4.164, 0.439, 11.304], [0.318, 7.854, 8.088], [0.245, 6.421, 8.861], [1.718, 10.165, 10.655], [8.157, 9.908, 6.553], [3.158, 9.928, 14.574], [4.162, 3.597, 8.54], [8.694, 9.29, 13.117], [4.734, 7.58, 11.681], [7.372, 3.883, 5.958], [3.384, 2.216, 8.141], [7.768, 0.681, 8.695], [3.17, 9.232, 7.446], [5.41, 7.195, 6.687], [4.094, 3.966, 10.091], [7.367, 5.835, 10.142], [2.15, 8.695, 14.75], [5.585, 6.609, 8.202], [2.811, 0.039, 6.552], [3.452, 3.606, 12.572], [9.612, 7.793, 6.967], [8.996, 4.578, 7.843], [4.389, 8.449, 6.755], [5.712, 3.369, 8.055], [5.914, 7.881, 10.622], [4.193, 10.356, 23.165], [9.308, 10.041, 15.463], [5.666, 10.358, 21.78], [3.301, 10.442, 19.444], [2.901, 8.614, 23.537], [8.186, 6.856, 21.586], [4.209, 1.834, 19.129], [7.313, 8.533, 19.702], [0.329, 1.576, 18.309], [8.189, 3.357, 21.587], [9.908, 10.092, 18.446], [4.194, 3.357, 23.168], [6.778, 5.11, 22.072], [4.682, 6.844, 17.627], [0.555, 5.345, 18.114], [5.661, 6.858, 21.778], [0.094, 1.606, 23.588], [0.094, 8.608, 23.59], [5.565, 1.496, 17.443], [9.411, 4.851, 19.198], [8.173, 3.148, 19.372], [6.956, 1.53, 19.979], [1.783, 5.219, 19.958], [2.94, 10.358, 21.579], [5.341, 8.606, 23.593], [4.437, 8.547, 19.595], [9.446, 3.357, 23.168], [8.992, 2.371, 17.642], [1.527, 5.111, 22.066], [1.787, 1.603, 19.991], [7.004, 10.403, 17.824], [1.408, 3.437, 18.126], [1.531, 1.609, 22.065], [0.41, 6.86, 21.775], [10.38, 5.544, 16.253], [6.781, 1.607, 22.073], [6.104, 3.404, 13.558], [9.512, 1.662, 19.921], [5.777, 8.688, 17.938], [8.34, 6.674, 19.473], [5.666, 3.358, 21.781], [6.952, 5.156, 19.89], [1.53, 8.61, 22.063], [0.415, 10.359, 21.774], [0.092, 5.108, 23.591], [5.339, 5.108, 23.594], [1.879, 8.674, 19.837], [2.89, 3.342, 19.522], [9.443, 6.858, 23.168], [8.192, 10.351, 21.587], [4.207, 4.927, 19.255], [7.377, 6.501, 17.652], [6.458, 3.251, 18.166], [8.221, 0.012, 19.468], [2.938, 3.36, 21.584], [9.448, 10.355, 23.167], [8.152, 5.11, 23.541], [8.155, 1.61, 23.542], [0.854, 8.732, 18.058], [2.898, 5.113, 23.537], [4.06, 1.832, 16.245], [1.796, 4.512, 14.424], [6.779, 8.608, 22.071], [2.934, 6.867, 21.582], [0.413, 3.36, 21.775], [2.902, 1.61, 23.536], [4.19, 6.859, 23.166], [5.342, 1.607, 23.594], [3.273, 6.847, 19.407], [4.496, 10.184, 17.763], [8.152, 8.607, 23.544], [5.82, 5.128, 18.048], [10.01, 7.276, 18.6], [6.79, 8.527, 14.144], [2.353, 1.86, 14.096], [4.597, 1.286, 13.303], [9.335, 7.448, 14.817], [6.734, 2.075, 15.801], [1.955, 6.852, 17.915], [6.78, 6.512, 14.524], [0.734, 6.116, 14.458], [5.641, 4.67, 16.005], [0.489, 1.542, 16.257], [5.11, 7.992, 13.205], [1.423, 8.947, 16.186], [7.744, 4.421, 11.83], [8.77, 1.525, 13.584], [8.306, 5.999, 15.768], [4.876, 6.728, 15.239], [9.044, 1.561, 15.614], [1.926, 0.14, 17.992], [2.376, 0.849, 15.894]]}, "structure_after_r2SCAN": {"cell_angstrom": [10.5, 10.5, 29.0], "elements": "O Si Si Si O O O Si O O O Si Si O Si O Si Si Si O Si O O Si O O O Si Si O O O O O Si O O Si O O Si O O O O Si O O Si O O O O Si O Si O O O Si Si O O Si O O O O O O O O Hf O O Hf O O O O Hf O O Hf Hf O Hf O O O Hf O Hf O O O O O Hf O Hf O O O Hf O O Hf O O Hf Hf O O Hf O O O O Hf Hf O O O O Hf O Hf O O Hf O O O Hf O O O Hf O Hf O O Hf O Sc O La O O O O Sc O O O O La O Sc Sc Sc O Sc", "tags": "11100011111001000110111001011001110001011000001100101011000001110010000121212211121221122211111221212111221211112122221122111122221211222222112111111111111111111111", "positions_angstrom": [[2.036, 5.236, 11.22], [3.543, 4.669, 11.399], [6.674, 7.046, 9.362], [1.159, 3.825, 6.195], [6.919, 7.622, 6.21], [6.469, 1.469, 6.432], [10.257, 4.273, 10.207], [8.102, 0.076, 12.738], [0.839, 8.178, 13.508], [7.516, 0.26, 11.254], [2.888, 6.746, 14.328], [8.874, 3.632, 6.52], [10.361, 4.846, 8.696], [8.33, 3.794, 14.857], [3.841, 4.795, 5.999], [1.033, 4.197, 7.782], [7.846, 0.888, 7.109], [8.268, 1.191, 10.136], [3.31, 9.834, 10.426], [4.77, 3.497, 5.6], [0.634, 4.466, 11.549], [9.861, 0.844, 10.287], [6.796, -0.352, 13.64], [8.081, 8.376, 7.094], [1.217, 0.791, 8.432], [1.032, 3.001, 12.123], [1.856, 8.238, 7.612], [6.798, 3.239, 14.826], [0.525, 10.462, 9.619], [8.982, 2.022, 6.814], [10.392, 9.069, 9.064], [4.504, 5.897, 11.82], [3.439, 8.3, 11.061], [10.272, 5.256, 12.668], [2.26, 1.358, 7.329], [3.602, 4.779, 7.598], [3.718, 9.927, 8.822], [9.876, 8.7, 14.071], [2.317, 4.683, 5.406], [7.923, 2.7, 10.481], [2.152, 2.998, 13.31], [7.567, 8.204, 8.654], [1.594, 2.268, 6.18], [10.159, 4.002, 5.569], [4.715, 6.122, 5.677], [6.066, 3.047, 6.483], [6.072, 7.753, 15.632], [4.228, 0.327, 11.263], [0.318, 7.854, 8.088], [0.245, 6.421, 8.861], [1.725, 10.141, 10.651], [8.157, 9.908, 6.553], [3.125, 9.517, 14.412], [4.162, 3.597, 8.54], [8.91, 9.096, 12.775], [4.736, 7.529, 11.607], [7.372, 3.883, 5.958], [3.384, 2.216, 8.141], [7.768, 0.681, 8.695], [3.17, 9.232, 7.446], [5.41, 7.195, 6.687], [4.112, 3.954, 10.092], [7.428, 5.838, 10.079], [2.215, 8.224, 14.472], [5.585, 6.609, 8.202], [2.811, 0.039, 6.552], [3.55, 3.556, 12.587], [9.612, 7.793, 6.967], [8.996, 4.578, 7.843], [4.389, 8.449, 6.755], [5.712, 3.369, 8.055], [5.918, 7.832, 10.582], [4.303, 9.919, 22.839], [9.64, 9.873, 15.114], [5.776, 9.92, 21.454], [3.417, 9.998, 19.081], [3.011, 8.177, 23.211], [8.296, 6.418, 21.26], [4.295, 1.404, 18.742], [7.407, 8.114, 19.389], [0.451, 1.132, 18.002], [8.299, 2.919, 21.261], [10.025, 9.672, 18.128], [4.303, 2.92, 22.842], [6.888, 4.672, 21.745], [4.82, 6.461, 17.561], [0.644, 4.922, 17.837], [5.771, 6.421, 21.452], [0.204, 1.169, 23.262], [0.204, 8.171, 23.264], [5.727, 1.068, 17.135], [9.516, 4.426, 18.938], [8.271, 2.734, 19.05], [7.05, 1.092, 19.643], [1.877, 4.781, 19.662], [3.05, 9.921, 21.253], [5.451, 8.168, 23.267], [4.54, 8.205, 19.329], [9.555, 2.919, 22.842], [9.126, 2.006, 17.346], [1.637, 4.674, 21.74], [1.892, 1.144, 19.648], [7.146, 9.982, 17.48], [1.513, 3.034, 17.828], [1.641, 1.172, 21.738], [0.519, 6.423, 21.449], [10.321, 5.335, 16.046], [6.891, 1.17, 21.747], [6.22, 3.124, 13.333], [9.602, 1.231, 19.598], [5.908, 8.248, 17.64], [8.455, 6.238, 19.173], [5.775, 2.921, 21.455], [7.046, 4.726, 19.588], [1.64, 8.172, 21.737], [0.524, 9.922, 21.448], [0.202, 4.671, 23.264], [5.449, 4.671, 23.268], [1.997, 8.247, 19.522], [2.994, 2.918, 19.198], [9.553, 6.42, 22.841], [8.301, 9.914, 21.261], [4.296, 4.456, 18.934], [7.509, 6.085, 17.383], [6.551, 2.849, 17.858], [8.332, -0.417, 19.138], [3.048, 2.922, 21.258], [9.558, 9.918, 22.841], [8.262, 4.672, 23.215], [8.264, 1.172, 23.216], [0.943, 8.276, 17.762], [3.008, 4.676, 23.211], [4.287, 1.42, 15.852], [1.766, 4.076, 14.432], [6.889, 8.17, 21.745], [3.044, 6.43, 21.255], [0.523, 2.922, 21.449], [3.012, 1.173, 23.21], [4.3, 6.422, 22.84], [5.452, 1.17, 23.267], [3.395, 6.434, 19.111], [4.638, 9.743, 17.396], [8.262, 8.17, 23.218], [5.929, 4.74, 17.761], [10.156, 6.857, 18.431], [7.099, 8.162, 13.89], [2.518, 1.537, 13.794], [4.879, 1.069, 13.203], [9.09, 7.376, 14.622], [6.902, 1.757, 15.52], [2.077, 6.38, 17.631], [6.945, 6.063, 13.812], [0.855, 5.76, 14.357], [5.904, 4.42, 15.686], [0.679, 1.294, 15.988], [5.202, 7.896, 13.119], [1.366, 8.182, 15.867], [7.805, 4.445, 11.781], [8.894, 1.322, 13.333], [8.28, 5.706, 15.439], [5.046, 6.328, 14.521], [9.254, 1.363, 15.298], [2.042, -0.352, 17.59], [2.511, 0.559, 15.567]]}, "run_times": ["melt and quench of 2 cells with the learned potential PET-MAD, 64 runs (164 atoms): 1,986 to 5,424 s each on 4 vCPUs (AMD EPYC, Intel Xeon).", "r²SCAN relaxation, 128 runs (164 atoms): 110 to 802 s each on 16 vCPUs (AMD EPYC, Intel Xeon).", "HSE06 single point, 4 runs (164 atoms): 373 to 626 s each on 16 vCPUs (AMD EPYC, Intel Xeon)."]}